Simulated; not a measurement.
{"formula": "Tm4B3C4", "space_group": "P-1", "property": "Bader charges", "method": {"name": "r²SCAN, with Bader's analysis of the density", "program": "our DFT code", "known_error": "In our tests on ten compounds of lanthanides with 4f in the core, our DFT code's charge on the lanthanide was 0.03 to 0.08 e higher than VASP's, and no other element's differed by more."}, "notes": ["Sites are numbered by element in the order of the structure's list, and are given only where an element's atoms differ by 0.05 e or more.", "A Bader charge is not an oxidation state: in a salt it's usually smaller, and in an alloy it also counts how the atoms share the space.", "Our own script averages the atoms' charges, and gives any maximum of the density on a bond between two like atoms of a non-metal or metalloid to those atoms.", "Electrons between the atoms, as in an electride, count as an atom's unless the density has a maximum there.", "The remaining notes are on the crystal's structure and ground state.", "Tm is calculated as trivalent, with its 4f electrons held in the core, so their moment and levels are left out. Its PAW file is pslibrary's, regenerated with an added f projector that was set by agreement with VASP."], "values": {"mean_charges_e": {"Tm": 1.8, "B": 0.75, "C": -2.37}, "charges_of_unlike_sites_e": {"B1": 1.61, "B2": 0.32, "C1": -2.41, "C2": -2.32}, "mean_basin_volumes_Å3": {"Tm": 13.5, "B": 7.7, "C": 16.3}}, "structure": {"cell": {"a": 3.437, "b": 3.529, "c": 11.8, "alpha": 92.59, "beta": 96.72, "gamma": 90.1}, "sites": [["Tm", "2i", 0.1903, 0.9778, 0.3496], ["Tm", "2i", 0.3967, 0.5506, 0.8592], ["B", "1a", 0, 0, 0], ["B", "2i", 0.2641, 0.5061, 0.5411], ["C", "2i", 0.0991, 0.9414, 0.1217], ["C", "2i", 0.3169, 0.5253, 0.6688]], "relaxed_in": "r²SCAN", "starting_structure": "a calculated one from the Materials Project"}, "ground_state": {"method": "r²SCAN", "program": "our DFT code", "energy_above_hull_meV_per_atom": 0, "magnetic_order_without_4f_moments": "none"}, "run_times": {"this_property": ["Our DFT code, r²SCAN single point with Bader charges (11 atoms, 660 k-points): 20 s on 16 vCPUs (AMD EPYC)."]}}